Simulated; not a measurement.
{"formula": "Sr4Ta3VO12", "space_group": "Im-3m", "property": "Bader charges", "method": {"name": "r²SCAN+U (U = 1 eV on V), with Bader's analysis of the density", "program": "our DFT code", "known_error": "In our tests on over 100 crystals, our DFT code's and VASP's mean charges of an element differed by 0.01 e in the median, and by about 0.3 e at most, in perchlorates, where our DFT code's match a calculation with all the electrons."}, "notes": ["A Bader charge is not an oxidation state: in a salt it's usually smaller, and in an alloy it also counts how the atoms share the space.", "Our own script averages the atoms' charges, and gives any maximum of the density on a bond between two like atoms of a non-metal or metalloid to those atoms.", "Electrons between the atoms, as in an electride, count as an atom's unless the density has a maximum there.", "The values leave out spin–orbit coupling.", "The remaining notes are on the crystal's structure and ground state.", "r²SCAN+U can choose the wrong magnetic order, or give one to a crystal that really has none."], "caution": "The crystal's structure or ground state is in some doubt; see the notes after the results.", "structure": {"cell": {"a": 8.031}, "sites": [["Sr", "8c", 0.25, 0.25, 0.25], ["Ta", "6b", 0, 0.5, 0.5], ["V", "2a", 0, 0, 0], ["O", "12d", 0.25, 0, 0.5], ["O", "12e", 0.2564, 0, 0]], "relaxed_in": "r²SCAN+U (U = 1 eV on V)", "starting_structure": "a calculated one from the Alexandria database"}, "values": {"mean_charges_e": {"Sr": 1.63, "Ta": 2.81, "V": 1.7, "O": -1.39}, "mean_basin_volumes_Å3": {"Sr": 16.4, "Ta": 9.2, "V": 8.7, "O": 13.1}}, "ground_state": {"method": "r²SCAN+U", "program": "our DFT code", "energy_above_hull_meV_per_atom": 35, "magnetic_order": "ferromagnetic"}, "notes_on_the_results": {"notes": ["The remaining notes are on the crystal's structure and ground state.", "The crystal comes out as a metal with its U, which suits insulators: a U favours moments, and an order of charges or orbitals that would open a gap can be missed."]}, "run_times": {"this_property": ["Our DFT code, r²SCAN+U single point with Bader charges (20 atoms, 7×7×7 k-mesh, spin-polarised): 40 s on 16 vCPUs (AMD EPYC)."]}}